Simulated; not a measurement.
{"material": "amorphous SiO₂/largely crystalline HfO₂ with an oxide layer of 75% Rb and 25% Ge", "family": "dipole layers between amorphous silica and largely crystalline hafnia", "design": {"dopant": "Rb", "codopant": "Ge", "share": 25}, "added_cations_1e14_per_cm2": {"Ge": 1.81, "Rb": 5.44}, "method": "Learned potentials made this structure. NEP89 quenched the two films, and PET-MAD relaxed them, and then, with every mass set to 25 u, melted the middle of the stack at 5000 K, held it at 3200 K for 4.5 ps, cooled it to 1400 K in 9 ps and then to 100 K, and relaxed it. r²SCAN at 500 eV (PAW, Γ point, dipole correction) then relaxed it for up to 12 steps, towards 0.12 eV/Å. Atoms tagged 0 stayed where the potentials put them, and those tagged 2 moved as one body. The undoped stacks' and crystalline oxides' values were calculated beforehand in the DFT code, with the same PAW files. A threshold shift is the vacuum step of a blank, which is the same stack with a layer of HfO₂, less this stack's.", "check_against_measurements": "This method missed its check: for six elements, differences between mean shifts were 0.32 V off, where 0.25 was allowed and predicting no change gives 0.44. That supports a large change's direction, and not its size. The other quantities are unchecked. No measured shift was compared for Ge. No measured shift was compared for Rb.", "limits": "There is no silicon channel, gate metal or fixed charge, and the layer was put at the interface by hand. The potentials have no explicit long-range electrostatics. PET-MAD's energies favour large dipoles more than r²SCAN's do, so it probably exaggerates differences between layers. The slab's free faces can set its gap. The melt's height is fixed by an assumed volume for each oxide, which the added thickness mostly repeats.", "note": "This is one small glass. Its step scatters from glass to glass by 0.6 to 1.2 V, depending on the layer, so only the mean of many is a prediction. A state's shares are as the DFT code divides it among the atoms, and another division would give other shares.", "zero_of_the_shifts": "The blank only adds HfO₂ to HfO₂, which should shift nothing, yet its vacuum step lies 0.26 ± 0.05 V from that of the stack with no layer, for an unknown cause. So the zero of these shifts is unsure by about that much, and those from the blank were mostly more negative than the measured ones.", "threshold_shift_of_all_cells_V": {"mean": -1.638, "standard_error": 0.102, "cells": 123, "mean_from_the_stack_with_no_layer": -1.373}, "r2SCAN": {"vacuum_step_hafnia_less_silica_eV": -0.5, "slab_gap_eV": 4.174, "highest_filled_state_shares": {"O": 0.94, "Si": 0.0, "Hf": 0.01, "Rb": 0.03, "Ge": 0.03}, "lowest_empty_state_shares": {"O": 0.51, "Si": 0.05, "Hf": 0.17, "Rb": 0.24, "Ge": 0.02}, "threshold_shift_V": -1.291, "largest_force_left_eV_per_angstrom": 0.717, "dopants": {"Ge": {"effective_coordination_number": 3.83, "oxygen_bond_angstrom": 1.754, "share_of_its_oxygens_on_Si": 0.25, "share_of_its_oxygens_on_Hf": 0.5}, "Rb": {"effective_coordination_number": 6.03, "oxygen_bond_angstrom": 2.914, "share_of_its_oxygens_on_Si": 0.5, "share_of_its_oxygens_on_Hf": 0.43}}, "Si_O_Si_bridges": 47, "oxygens_on_one_Si": 3, "O_O_bonds": 0}, "structure_from_the_learned_potentials": {"cell_angstrom": [10.5, 10.5, 29.0], "elements": "O O Si O Si O Si O O O O Si O Si O O Si O O O O O O Si O O O O Si O O O Si Si Si O O Si O O Si O Si O O Si Si O O Si O Si Si O Si Si O O O O O O O O O O O Si O O Si Si Hf O O Hf O Hf Hf O O O O O O Hf O Hf O O O O O Hf Hf O Hf Hf O O Hf Hf O O Hf Hf Hf O O Hf O Hf O O O O O O Hf Hf O O O Hf O Hf O O O O O O O O O O O O Hf O O O Hf Hf O O Rb Ge Rb O O Rb Rb O Rb O Rb Ge O", "tags": "111000110001001010101111110011110111101001001100010100001011100110110101222222112212222211212222122111211211212111222212121211211121111121121121111111111111111", "positions_angstrom": [[7.012, 2.57, 10.208], [3.334, 5.818, 9.677], [0.501, 6.236, 10.695], [10.055, 2.446, 8.826], [4.059, 4.326, 5.876], [10.076, 6.903, 7.668], [3.266, 6.509, 11.144], [4.885, 2.566, 14.508], [9.13, 8.247, 5.79], [6.52, 6.773, 7.631], [8.006, 0.011, 5.722], [4.518, 8.989, 10.366], [5.602, 4.932, 5.81], [1.937, 6.441, 5.568], [1.046, 7.354, 9.634], [5.473, 0.71, 6.459], [6.064, 5.497, 11.78], [7.048, 4.171, 7.863], [7.161, 6.656, 12.161], [9.766, 10.467, 7.574], [9.111, 0.277, 10.006], [5.476, 7.918, 9.623], [3.564, 9.707, 9.272], [3.7, 0.82, 9.223], [4.758, 3.637, 9.364], [9.703, 6.723, 11.522], [3.003, 5.303, 5.03], [2.064, 6.485, 7.194], [8.783, 10.486, 11.574], [6.025, 4.198, 12.763], [2.044, 3.557, 9.092], [4.542, 5.993, 11.976], [3.913, 1.186, 6.303], [8.279, 7.48, 11.284], [6.39, 3.79, 9.351], [7.438, 0.824, 11.857], [1.779, 6.103, 11.717], [9.46, 9.825, 6.084], [6.591, 5.122, 10.293], [7.665, 1.368, 7.916], [1.809, 9.397, 5.826], [8.034, 7.678, 9.689], [6.841, 5.403, 6.808], [6.835, 9.361, 7.835], [8.425, 8.933, 11.94], [0.596, 3.335, 9.744], [6.793, 7.977, 8.69], [0.389, 10.054, 5.3], [3.007, 0.001, 5.593], [6.105, 1.17, 10.86], [3.948, 2.685, 5.584], [3.412, 4.395, 8.916], [1.074, 7.456, 8.029], [0.328, 6.162, 5.263], [9.141, 1.09, 8.59], [9.542, 6.713, 6.141], [5.465, 9.988, 11.197], [3.537, 4.511, 7.357], [5.286, 1.106, 9.387], [5.166, 1.842, 11.987], [0.005, 4.838, 10.011], [3.166, 1.264, 7.748], [1.465, 8.93, 7.389], [0.872, 2.752, 11.248], [3.456, 8.114, 11.245], [2.218, 7.992, 5.064], [9.97, 0.386, 12.545], [4.822, 3.031, 13.011], [8.254, 5.712, 6.028], [2.874, 1.403, 10.488], [6.946, 0.243, 6.965], [2.308, 2.143, 11.825], [9.787, 8.877, 23.532], [2.784, 2.38, 21.964], [8.032, 4.784, 23.959], [8.036, 0.969, 22.444], [9.782, 2.382, 21.961], [4.534, 0.969, 22.447], [4.445, 5.252, 18.515], [9.761, 1.3, 18.324], [2.784, 7.627, 21.947], [1.035, 10.021, 23.964], [8.041, 9.05, 20.133], [8.038, 10.026, 23.965], [9.786, 5.1, 22.144], [6.286, 8.878, 23.536], [6.284, 10.354, 22.155], [1.037, 6.215, 22.427], [6.313, 1.375, 18.306], [8.071, 3.767, 20.014], [4.532, 10.025, 23.97], [2.834, 9.358, 18.22], [9.79, 7.628, 21.944], [2.786, 3.633, 23.545], [6.285, 3.636, 23.54], [8.033, 2.34, 23.916], [2.767, 2.661, 19.809], [9.784, 3.634, 23.543], [9.787, 10.354, 22.148], [8.02, 6.515, 20.187], [4.541, 0.031, 18.714], [8.111, 5.275, 18.5], [4.537, 2.338, 23.92], [4.484, 3.75, 20.005], [6.273, 7.958, 19.847], [1.035, 0.968, 22.443], [9.78, 2.671, 19.814], [7.719, 5.677, 16.469], [1.035, 7.579, 23.903], [9.777, 7.917, 19.798], [1.036, 4.778, 23.96], [1.01, 5.262, 18.748], [1.024, 6.522, 20.324], [4.52, 9.059, 20.109], [6.285, 5.101, 22.139], [8.038, 7.585, 23.898], [6.28, 2.38, 21.96], [2.787, 5.098, 22.146], [2.786, 7.919, 19.801], [8.036, 6.218, 22.425], [9.889, 6.585, 18.296], [4.537, 4.782, 23.961], [9.835, 4.097, 18.238], [2.785, 8.876, 23.535], [8.04, 1.254, 20.316], [8.038, 0.024, 18.746], [1.031, 2.335, 23.917], [4.517, 6.514, 20.214], [1.033, 9.044, 19.998], [6.291, 9.423, 18.33], [6.287, 7.631, 21.946], [10.335, 2.243, 14.599], [1.023, 3.775, 20.142], [1.044, 1.215, 20.245], [0.822, 9.95, 15.041], [6.289, 4.192, 18.342], [4.539, 7.584, 23.898], [9.726, 9.346, 18.236], [6.286, 2.744, 19.813], [2.785, 10.352, 22.151], [6.079, 7.98, 15.471], [4.52, 1.244, 20.293], [4.536, 6.217, 22.426], [1.016, 0.016, 18.605], [2.79, 1.321, 18.276], [4.702, 5.595, 16.495], [9.107, 8.183, 15.259], [6.18, 6.565, 16.383], [2.452, 2.983, 15.63], [3.276, 3.361, 12.411], [2.646, 6.59, 18.3], [8.886, 3.356, 12.462], [7.275, 2.923, 15.814], [6.215, 6.742, 18.252], [5.3, 10.209, 13.918], [2.038, 1.147, 13.064], [2.909, 7.905, 15.635], [0.488, 0.781, 13.996], [2.685, 4.096, 18.243]]}, "structure_after_r2SCAN": {"cell_angstrom": [10.5, 10.5, 29.0], "elements": "O O Si O Si O Si O O O O Si O Si O O Si O O O O O O Si O O O O Si O O O Si Si Si O O Si O O Si O Si O O Si Si O O Si O Si Si O Si Si O O O O O O O O O O O Si O O Si Si Hf O O Hf O Hf Hf O O O O O O Hf O Hf O O O O O Hf Hf O Hf Hf O O Hf Hf O O Hf Hf Hf O O Hf O Hf O O O O O O Hf Hf O O O Hf O Hf O O O O O O O O O O O O Hf O O O Hf Hf O O Rb Ge Rb O O Rb Rb O Rb O Rb Ge O", "tags": "111000110001001010101111110011110111101001001100010100001011100110110101222222112212222211212222122111211211212111222212121211211121111121121121111111111111111", "positions_angstrom": [[6.982, 2.591, 10.174], [3.269, 5.85, 9.644], [0.498, 6.257, 10.671], [10.055, 2.446, 8.826], [4.059, 4.326, 5.876], [10.076, 6.903, 7.668], [3.233, 6.547, 11.111], [4.674, 2.817, 14.433], [9.13, 8.247, 5.79], [6.52, 6.773, 7.631], [8.006, 0.011, 5.722], [4.513, 9.002, 10.374], [5.602, 4.932, 5.81], [1.937, 6.441, 5.568], [1.029, 7.398, 9.636], [5.473, 0.71, 6.459], [6.049, 5.581, 11.724], [7.048, 4.171, 7.863], [7.166, 6.711, 12.115], [9.766, 10.467, 7.574], [9.193, 0.328, 10.037], [5.515, 7.932, 9.681], [3.607, 9.678, 9.208], [3.672, 0.794, 9.22], [4.746, 3.694, 9.396], [9.689, 6.707, 11.495], [3.003, 5.303, 5.03], [2.064, 6.485, 7.194], [8.762, 10.533, 11.58], [5.991, 4.272, 12.678], [2.061, 3.53, 9.09], [4.524, 6.048, 11.911], [3.913, 1.186, 6.303], [8.294, 7.508, 11.24], [6.373, 3.825, 9.342], [7.394, 0.821, 11.78], [1.759, 6.126, 11.713], [9.46, 9.825, 6.084], [6.608, 5.173, 10.253], [7.665, 1.368, 7.916], [1.809, 9.397, 5.826], [8.068, 7.693, 9.645], [6.841, 5.403, 6.808], [6.835, 9.361, 7.835], [8.483, 8.956, 11.879], [0.593, 3.353, 9.697], [6.793, 7.977, 8.69], [0.389, 10.054, 5.3], [3.007, 0.001, 5.593], [6.047, 1.21, 10.862], [3.948, 2.685, 5.584], [3.399, 4.415, 8.916], [1.074, 7.456, 8.029], [0.328, 6.162, 5.263], [9.141, 1.09, 8.59], [9.542, 6.713, 6.141], [5.37, 10.054, 11.222], [3.537, 4.511, 7.357], [5.242, 1.146, 9.389], [5.161, 1.925, 11.988], [0.036, 4.871, 9.947], [3.166, 1.264, 7.748], [1.465, 8.93, 7.389], [0.794, 2.736, 11.19], [3.396, 8.151, 11.211], [2.218, 7.992, 5.064], [9.798, 0.404, 12.741], [4.742, 3.162, 12.918], [8.254, 5.712, 6.028], [2.799, 1.299, 10.503], [6.946, 0.243, 6.965], [2.231, 2.163, 11.766], [9.042, 9.532, 22.761], [2.038, 3.035, 21.192], [7.287, 5.439, 23.188], [7.291, 1.624, 21.673], [9.036, 3.037, 21.189], [3.789, 1.624, 21.676], [3.699, 5.841, 17.838], [8.959, 1.906, 17.489], [2.038, 8.282, 21.176], [0.29, 10.676, 23.193], [7.279, 9.676, 19.387], [7.293, 10.681, 23.194], [9.04, 5.755, 21.373], [5.541, 9.533, 22.765], [5.539, 11.009, 21.384], [0.292, 6.87, 21.656], [5.577, 1.974, 17.599], [7.356, 4.367, 19.271], [3.787, 10.68, 23.198], [2.214, 9.926, 17.421], [9.045, 8.283, 21.173], [2.041, 4.288, 22.774], [5.539, 4.291, 22.769], [7.288, 2.995, 23.145], [1.998, 3.236, 19.041], [9.038, 4.289, 22.771], [9.041, 11.009, 21.377], [7.268, 7.149, 19.441], [3.82, 0.656, 17.961], [7.38, 5.85, 17.819], [3.791, 2.993, 23.149], [3.717, 4.366, 19.284], [5.538, 8.571, 19.056], [0.29, 1.624, 21.671], [9.072, 3.235, 19.032], [7.045, 6.047, 15.755], [0.29, 8.234, 23.132], [9.038, 8.564, 19.012], [0.29, 5.433, 23.189], [0.27, 5.865, 18.033], [0.28, 7.18, 19.562], [3.813, 9.693, 19.369], [5.54, 5.756, 21.368], [7.293, 8.24, 23.127], [5.535, 3.035, 21.189], [2.042, 5.753, 21.375], [2.056, 8.57, 19.021], [7.291, 6.873, 21.654], [9.136, 7.186, 17.542], [3.791, 5.437, 23.19], [9.119, 4.684, 17.488], [2.04, 9.531, 22.764], [7.325, 1.879, 19.559], [7.277, 0.636, 17.993], [0.286, 2.99, 23.146], [3.805, 7.154, 19.446], [0.301, 9.669, 19.047], [5.548, 10.01, 17.509], [5.542, 8.286, 21.175], [10.182, 2.892, 14.183], [0.278, 4.413, 19.419], [0.292, 1.859, 19.384], [0.351, 10.862, 15.405], [5.534, 4.818, 17.666], [3.794, 8.239, 23.127], [8.89, 9.926, 17.426], [5.539, 3.356, 19.076], [2.04, 11.007, 21.38], [5.53, 8.232, 14.588], [3.764, 1.88, 19.54], [3.79, 6.872, 21.654], [0.303, 0.598, 17.575], [2.104, 1.923, 17.481], [3.949, 6.093, 15.768], [8.371, 8.546, 14.91], [5.506, 6.911, 15.628], [2.243, 3.732, 15.058], [3.212, 3.412, 12.21], [1.918, 7.186, 17.557], [8.77, 3.68, 12.103], [7.366, 3.341, 15.316], [5.528, 7.326, 17.451], [4.638, 10.594, 13.94], [1.866, 1.281, 13.088], [2.204, 8.378, 15.067], [0.24, 1.316, 13.962], [1.936, 4.7, 17.518]]}, "run_times": ["melt and quench of 2 cells with the learned potential PET-MAD, 64 runs (159 atoms): 2,054 to 6,371 s each on 4 vCPUs (AMD EPYC, Intel Xeon).", "r²SCAN relaxation, 125 runs (159 atoms): 105 to 773 s each on 16 vCPUs (AMD EPYC, Intel Xeon).", "HSE06 single point, 4 runs (159 atoms): 440 to 1,208 s each on 16 vCPUs (AMD EPYC, Intel Xeon)."]}